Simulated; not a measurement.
{"formula": "Au8ZnSn2", "space_group": "C2/m", "property": "Bader charges", "method": {"name": "r²SCAN, with Bader's analysis of the density", "program": "our DFT code", "known_error": "In our tests on over 100 crystals, our DFT code's and VASP's mean charges of an element differed by 0.01 e in the median, and by about 0.3 e at most, in perchlorates, where our DFT code's match a calculation with all the electrons."}, "notes": ["Sites are numbered by element in the order of the structure's list, and are given only where an element's atoms differ by 0.05 e or more.", "A Bader charge is not an oxidation state: in a salt it's usually smaller, and in an alloy it also counts how the atoms share the space.", "Our own script averages the atoms' charges, and gives any maximum of the density on a bond between two like atoms of a non-metal or metalloid to those atoms.", "Electrons between the atoms, as in an electride, count as an atom's unless the density has a maximum there.", "The values leave out spin–orbit coupling."], "values": {"mean_charges_e": {"Au": -0.29, "Zn": 0.69, "Sn": 0.83}, "charges_of_unlike_sites_e": {"Au1": -0.38, "Au2": -0.22, "Au3": -0.23, "Au4": -0.34}, "mean_basin_volumes_Å3": {"Au": 20.2, "Zn": 11.0, "Sn": 19.8}}, "structure": {"cell": {"a": 14.263, "b": 4.303, "c": 8.086, "beta": 121.31}, "sites": [["Au", "4i", 0.1232, 0, 0.3829], ["Au", "4i", 0.177, 0, 0.9727], ["Au", "4i", 0.3036, 0, 0.7678], ["Au", "4i", 0.4732, 0, 0.1821], ["Zn", "2a", 0, 0, 0], ["Sn", "4i", 0.3595, 0, 0.3814]], "relaxed_in": "r²SCAN", "starting_structure": "a calculated one from the Alexandria database"}, "ground_state": {"method": "r²SCAN", "program": "our DFT code", "energy_above_hull_meV_per_atom": 41, "magnetic_order": "none"}, "run_times": {"this_property": ["Our DFT code, r²SCAN single point with Bader charges (11 atoms, 432 k-points): 21 s on 16 vCPUs (AMD EPYC)."]}}